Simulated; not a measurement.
{"formula": "Ba2InSnO6", "space_group": "Fm-3m", "property": "Mössbauer parameters", "of": {"nucleus": "119Sn"}, "method": {"name": "r²SCAN", "program": "dft", "known_error": "In our tests its isomer shifts missed 27 measured ones by 0.12 mm/s on average, and its splittings were typically a quarter off, and too large for tin(II)."}, "notes": ["The parameters are for atoms at rest. Velocities are for the γ ray of 23.87 keV.", "The hyperfine field rests on the calculated magnetic order, leaves out its orbital and dipolar parts, and isn't given as a value. At Sb in Pd₂MnSb it was 15% too large (Phys. Rev. C 13, OSTI 7362589).", "The isomer shift is against CaSnO₃ or SnO₂, from the density at the nucleus by a straight line that is fitted to the measured shifts of 27 sites. How well it ranks similar crystals hasn't been tested.", "The values leave out spin–orbit coupling.", "The remaining notes are on the crystal's structure and ground state.", "r²SCAN can give a metal moments that are too large, or that the real one lacks, and can choose the wrong order."], "caution": "The crystal's structure or ground state is in some doubt; see the notes after the results.", "structure": {"cell": {"a": 8.389}, "sites": [["Ba", "8c", 0.25, 0.25, 0.25], ["In", "4a", 0, 0, 0], ["Sn", "4b", 0.5, 0.5, 0.5], ["O", "24e", 0.2554, 0, 0]], "relaxed_in": "r²SCAN", "starting_structure": "a calculated one from the Alexandria database"}, "values": {"sites": {"Sn": {"isomer_shift_mm_per_s": 0.07, "quadrupole_splitting_mm_per_s": 0, "contact_hyperfine_field_T": null}}}, "ground_state": {"method": "r²SCAN", "program": "dft", "energy_above_hull_meV_per_atom": 64, "magnetic_order": "ferromagnetic"}, "notes_on_the_results": {"notes": ["At Sn the calculation gives a contact hyperfine field of −15.5 T, counted as positive along the crystal's net spin moment.", "By Löwdin's projections, Sn's valence shell holds 0.75 s and 1.51 p electrons. These counts move charge from anions to cations, so they compare only between sites with like neighbours, and to about 0.03 electron. In a few test crystals an s electron was worth about +3.6 mm/s of shift, and a p electron −0.4.", "The remaining notes are on the crystal's structure and ground state.", "The crystal's carriers and moments are those of holes in its anions' p bands. A functional without exact exchange spreads such holes too far, and so can a hybrid on the same symmetric structure. A real crystal would probably trap them, on single anions or in bonds between two, and not be a magnetic metal."]}, "run_times": {"this_property": ["r²SCAN single point with electric field gradients, 2 runs (10 atoms, spin-polarised): 9 s (11×11×11 k-mesh) and 21 s (14×14×14 k-mesh) on 16 vCPUs (AMD EPYC).", "r²SCAN single point (10 atoms, 9×9×9 k-mesh, spin-polarised): 38 s on 4 vCPUs (AMD EPYC).", "Together these used 11 vCPU-minutes."]}}